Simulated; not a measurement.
{"formula": "C10H22Cl4N2Pd", "space_group": "P2_1/c", "property": "effective masses", "method": {"name": "r²SCAN+rVV10 without spin–orbit coupling or phonons, as the bare bands' conductivity masses, averaged over each edge's carriers at 300 K", "program": "The DFT code and BoltzTraP2 26.3.1"}, "notes": ["A carrier's mass is the harmonic mean over directions.", "The distance to the next band is the least at one k-point, among the states within 0.1 eV of the edge.", "A density-of-states mass gives the effective density of states at 300 K, and can lie under the conductivity mass where a band isn't parabolic.", "Values are capped at 50 mₑ. A heavier mass is only rough, and the interpolation's noise can make it far too light.", "Coordinates of k are in the reciprocal axes of the conventional cell.", "The remaining notes are on the crystal's structure and ground state.", "In a crystal of molecules, the gap in r²SCAN+rVV10 was typically 35 to 45% narrower than by G₀W₀ in our tests."], "caution": "Some of these results are doubtful; see the notes after them.", "structure": {"cell": {"a": 11.107, "b": 7.2, "c": 9.441, "beta": 91.68}, "sites": [["N", "4e", 0.1807, 0.0097, 0.5726], ["H", "4e", 0.099, 0.548, 0.0979], ["H", "4e", 0.1529, 0.5254, 0.8532], ["H", "4e", 0.1709, 0.1526, 0.5663], ["H", "4e", 0.2193, 0.7167, 0.9452], ["H", "4e", 0.2335, 0.022, 0.7871], ["H", "4e", 0.266, 0.6889, 0.1984], ["H", "4e", 0.3386, 0.1586, 0.3869], ["H", "4e", 0.3674, 0.5508, 0.7989], ["H", "4e", 0.3927, 0.185, 0.6575], ["H", "4e", 0.4457, 0.6915, 0.0238], ["H", "4e", 0.4525, -0.0105, 0.7471], ["Pd", "2a", 0, 0, 0], ["C", "4e", 0.2196, 0.5658, 0.934], ["C", "4e", 0.2679, 0.5376, 0.1902], ["C", "4e", 0.3434, 0.0074, 0.401], ["C", "4e", 0.393, 0.0326, 0.6589], ["C", "4e", 0.4378, 0.5391, 0.0169], ["Cl", "4e", 0.0155, 0.2227, 0.8247], ["Cl", "4e", 0.2024, 0.0439, 0.0622]], "relaxed_in": "r²SCAN+rVV10", "starting_structure": "a measured one from the Crystallography Open Database"}, "values": {"electron_mass_mₑ": 16, "electron_masses_by_direction_mₑ": {"along c": 10, "along b": 14, "along a": 48}, "electron_density_of_states_mass_mₑ": 13, "effective_density_of_conduction_states_at_300_K_per_cm3": 1.2e+21, "conduction_bottom_at": "zone-boundary point k = (0, 0.5, 0)", "distance_to_the_next_conduction_band_eV": 0.0, "hole_mass_mₑ": 10, "hole_masses_by_direction_mₑ": {"along c": 5.0, "along b": 11, "normal to the bc plane": "over 50"}, "hole_density_of_states_mass_mₑ": 9.1, "effective_density_of_valence_states_at_300_K_per_cm3": 6.8e+20, "valence_top_at": "zone-boundary point k = (0.5, 0, 0)", "distance_to_the_next_valence_band_eV": 0.0}, "ground_state": {"method": "r²SCAN+rVV10", "program": "dft", "energy_above_hull_meV_per_atom": 67, "magnetic_order": "none"}, "notes_on_the_results": {"notes": ["Two bands meet at the conduction bottom, to within 5 meV.", "Holes, whose edge lies at the zone-boundary point k = (0.5, 0, 0): 5.05 mₑ along c, 10.9 along b and 2500 normal to the bc plane, with a harmonic mean of 10.3. Their density-of-states mass, with all bands and valleys, is 9.05 mₑ. At the edge's own wavevector, the next band lies 0.09 eV lower. Among the states within 0.1 eV of the edge, that vertical distance falls to zero.", "HSE06 puts the valence top at Γ, so the holes' masses may differ from these.", "With spin–orbit coupling the valence top is at Γ, so the holes' masses may differ from these."], "on_the_method": {"known_error": "We have no test on crystals of molecules or on bands as narrow as its electrons' and holes', whose masses depend strongly on the functional, and whose real carriers often hop as small polarons."}}, "run_times": {"this_property": ["r²SCAN+rVV10 single point with band energies, 6 runs (78 atoms, 18 k-points): from 13 s (bands at 2 k-points) to 2.2 min (bands at 320 k-points) on 16 vCPUs, summing to 6.0 min.", "BoltzTraP2, band interpolation and Boltzmann transport (78 atoms, 10 bands, 254 irreducible k-points): 5 s on 4 vCPUs (AMD EPYC).", "Together these used 96 vCPU-minutes."]}}